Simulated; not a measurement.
{"formula": "Y3CrAl3Sn2", "space_group": "P-62m", "property": "Bader charges", "method": {"name": "r²SCAN, with Bader's analysis of the density", "program": "our DFT code", "known_error": "In our tests on over 100 crystals, our DFT code's and VASP's mean charges of an element differed by 0.01 e in the median, and by about 0.3 e at most, in perchlorates, where our DFT code's match a calculation with all the electrons."}, "notes": ["A Bader charge is not an oxidation state: in a salt it's usually smaller, and in an alloy it also counts how the atoms share the space.", "Our own script averages the atoms' charges, and gives any maximum of the density on a bond between two like atoms of a non-metal or metalloid to those atoms.", "Electrons between the atoms, as in an electride, count as an atom's unless the density has a maximum there.", "The values leave out spin–orbit coupling.", "The remaining notes are on the crystal's structure and ground state.", "r²SCAN puts the magnetic metals Cr, Fe and Co too low in energy beside many of their compounds, so one that has been made can seem unstable, most of all where that element is among its competing phases.", "r²SCAN can give a metal moments that are too large, or that the real one lacks, and can choose the wrong order."], "structure": {"cell": {"a": 7.252, "c": 4.399}, "sites": [["Y", "3f", 0.4002, 0, 0], ["Cr", "1a", 0, 0, 0], ["Al", "3g", 0.7744, 0, 0.5], ["Sn", "2d", "1/3", "2/3", 0.5]], "relaxed_in": "r²SCAN", "starting_structure": "a calculated one from the Alexandria database"}, "values": {"mean_charges_e": {"Y": 1.54, "Cr": -0.75, "Al": 0.06, "Sn": -2.02}, "mean_basin_volumes_Å3": {"Y": 16.9, "Cr": 21.0, "Al": 19.0, "Sn": 35.8}}, "ground_state": {"method": "r²SCAN", "program": "our DFT code", "energy_above_hull_meV_per_atom": 55, "magnetic_order": "antiferromagnetic"}, "run_times": {"this_property": ["Our DFT code, r²SCAN single point with Bader charges (18 atoms, 294 k-points, spin-polarised): 36 s on 16 vCPUs (AMD EPYC)."]}}